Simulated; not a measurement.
{"formula": "LiLaNp2O8", "space_group": "Cmmm", "property": "refractive index and optical absorption", "method": {"name": "r²SCAN by independent particles, moved to HSE06's gap, without excitons, local fields, phonons or spin–orbit coupling", "program": "dft", "known_error": "We have no test on magnets, and in our tests on 54 other crystals with direct gaps over 1.2 eV, it missed the refractive index measured below the gap by 3% on average."}, "notes": ["Spin–orbit coupling, which is left out, splits a partly filled f shell, and may change the gap and this spectrum markedly.", "The onsets share the error of HSE06's gap. We have no test on such magnets, and in our tests on four magnetic dioxides of actinides HSE06 missed the measured gap by 0.3 eV on average.", "The remaining notes are on the crystal's structure and ground state.", "A partly filled 5f shell has several states in r²SCAN, and a calculation can end in one that is up to 0.1 eV per atom above the lowest, with another gap and another ranking of the magnetic orders.", "The ground state's moments on neptunium are the spins alone, without the orbital moments that spin–orbit coupling brings. The real moments on neptunium, and their order, may be quite different, or they may vanish.", "r²SCAN puts the filled 5f levels of neptunium too high and the empty ones too low, so the real gap may be much wider than r²SCAN's, as it was by 1.5 to 2 eV in our tests of three dioxides.", "With spin–orbit coupling a gap in r²SCAN is usually too narrow, so it needn't be nearer the real one than the gap without.", "r²SCAN can choose the wrong magnetic order, or give one to a crystal that really has none."], "caution": "Some of these results are doubtful; see the notes after them.", "values": {"refractive_index_at_long_wavelengths": 2.07, "electronic_permittivity": 4.29, "refractive_index_at_589_nm": 2.13, "refractive_index_at_589_nm_by_polarisation": {"along a": 2.18, "along b": 1.92, "along c": 2.28}, "birefringence_at_long_wavelengths": 0.311, "birefringence_at_589_nm": 0.356, "abbe_number": 24, "onset_of_direct_absorption_at_1_per_μm_eV": 4.02, "onset_above_band_gap_eV": 0.66, "onset_of_direct_absorption_at_10_per_μm_eV": 4.36, "direct_absorption_at_589_nm_per_μm": 0, "efficiency_of_an_ideal_solar_cell_0.5_μm_thick_by_direct_absorption_percent": 0.3}, "structure": {"cell": {"a": 6.865, "b": 7.362, "c": 6.994}, "sites": [["Li", "2a", 0, 0, 0], ["La", "2d", 0, 0, 0.5], ["Np", "4l", 0, 0.5, 0.2409], ["O", "4i", 0, 0.3268, 0], ["O", "4j", 0, 0.3258, 0.5], ["O", "8o", 0.2208, 0, 0.2348]], "relaxed_in": "r²SCAN", "starting_structure": "a calculated one from the Alexandria database"}, "ground_state": {"method": "r²SCAN", "program": "dft", "energy_above_hull_meV_per_atom": 55, "magnetic_order": "antiferromagnetic"}, "notes_on_the_results": {"notes": ["Every transition is moved up by 1.85 eV, which makes the least direct gap 3.38 eV, as in HSE06. That is also its band gap, to within 0.02 eV.", "The transition across r²SCAN's least direct gap, at Γ, is forbidden or nearly so: its Kane energy 2|p|²/m is under 0.01 eV. No transition at that point up to 3.0 eV higher has a mean Kane energy of 1 eV.", "Direct absorption that is under 1 per μm, but can still matter in a thick piece, begins at the least direct gap of 3.38 eV.", "Some polarisation reaches 1 per μm at 3.97 eV, and at 4.25 eV all of them do, a spread of 0.28 eV. By axis, it is first reached at 4.01 eV along a, 3.97 eV along b and 4.25 eV along c. In between, the strongest absorption falls back to 1.4 per μm, at 4.12 eV.", "Up to 10 eV, the mean ε₂, smoothed by 0.1 eV, has peaks of 3.2 at 5.0 eV, 3.8 at 6.8 eV, 4.1 at 7.7 eV and 5.1 at 8.7 eV.", "The shift exceeds the gap that it corrects, so the strength of the absorption near the edge is uncertain. Where that absorption is strong, the index is uncertain too, even at long wavelengths. In a magnet one shift for all transitions is crude, and those within an ion's own shell, which colour many such crystals, are missing. With Np, spin–orbit coupling could lower the edge by anything from almost nothing to about 1.2 eV, and no value from this spectrum is corrected for that. If p, d or f levels of Np form a band edge, spin–orbit coupling mixes them, which can brighten a weak or forbidden transition, though not one that parity forbids, and can shrink the spread between polarisations. r²SCAN misplaces the f levels of La and Np, so the transitions from or to them are unreliable."]}, "run_times": {"this_property": ["HSE06 single point with band energies, 2 runs (12 atoms, 45 k-points, bands at 5 k-points, spin-polarised): 3.1 to 3.5 min each on 16 vCPUs (Intel Xeon).", "PBEsol+U single point, 2 runs (12 atoms, 3×3×3 k-mesh, spin-polarised): 17 to 19 s each on 4 vCPUs (Intel Xeon).", "PBEsol+U search for the lowest filling of the orbitals (12 atoms, 3×3×3 k-mesh, spin-polarised, light settings): 38 s on 4 vCPUs (Intel Xeon).", "r²SCAN single point with independent-particle optics, 2 runs (12 atoms, 216 k-points, spin-polarised): 2.0 min (1 k-point for the optics, 54 empty bands) and 26 min (74 empty bands, k·p interpolation between the k-points) on 4 vCPUs (Intel Xeon).", "Together these used 3.7 vCPU-hours."]}}